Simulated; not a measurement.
{"formula": "CoNi4Pt3", "space_group": "P4/mmm", "property": "magnetic moments under pressure", "method": {"name": "r²SCAN, from cells of slightly less and more volume with the shape and atoms relaxed, at 0 K", "program": "dft", "known_error": "In our tests of r²SCAN on three strongly magnetic metals, the net moment's fall with pressure was within 12% of the measured one in two of them, but three times too small in YFe₂, and in 29 crystals whose d ln m/d ln V was 1 or more, another meta-GGA found no magnetic order in half, and typically differed by a factor of two in the rest."}, "notes": ["The values leave out spin–orbit coupling.", "The remaining notes are on the crystal's structure and ground state.", "r²SCAN puts the magnetic metals Cr, Fe and Co too low in energy beside many of their compounds, so one that has been made can seem unstable, most of all where that element is among its competing phases.", "r²SCAN can give a metal moments that are too large, or that the real one lacks, and can choose the wrong order."], "values": {"log_moment_slope_with_log_volume": 0.99, "hydrostatic_bulk_modulus_GPa": 227}, "structure": {"cell": {"a": 2.682, "c": 13.944}, "sites": [["Co", "1a", 0, 0, 0], ["Ni", "2h", 0.5, 0.5, 0.1095], ["Ni", "2h", 0.5, 0.5, 0.3702], ["Pt", "1b", 0, 0, 0.5], ["Pt", "2g", 0, 0, 0.2412]], "relaxed_in": "r²SCAN", "starting_structure": "a calculated one from the Alexandria database"}, "ground_state": {"method": "r²SCAN", "program": "dft", "energy_above_hull_meV_per_atom": 46, "magnetic_order": "ferromagnetic"}, "notes_on_the_results": {"notes": ["With 2% less and more volume (steps of 0.02 in ln V), and the shape and atoms relaxed, in the same magnetic order, the pressure changes by +4.80 and −4.30 GPa, which is a bulk modulus of 227 GPa. Each 1% of volume changes a by 0.27% and c by 0.46%.", "The integral of the spin density's size, which is 0.91 μB per atom, changes by −1.86% when squeezed and by +2.10% when stretched, so d ln m/d ln V is 0.99. The net moment changes by −0.107 and +0.125 μB per formula unit."]}, "run_times": {"this_property": ["r²SCAN relaxation in a fixed cell, 7 runs (8 atoms, 900 k-points, spin-polarised): from 11 s (2 steps) to 55 s (3 steps) on 16 vCPUs, summing to 2.8 min."]}}